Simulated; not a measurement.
{"formula": "La3ZnGa", "space_group": "Cmcm", "property": "orbital make-up of the electronic states", "method": {"name": "r²SCAN, with Löwdin's projections of the states", "program": "our DFT code", "known_error": "In our tests on 61 crystals, our DFT code and VASP agreed within 0.05 eV on a centre and 1 point on a share nine times in ten, but another choice of orbitals often changes a share by 10 to 60% of itself, and typically moves a centre by 0.1 eV, or by 0.3 for an early metal's d and 0.7 for a metal's p."}, "notes": ["Our DFT code projects the states on free atoms' orbitals, made orthogonal by Löwdin's method, and our own script averages over energy, so counts and shares are approximate.", "A shell's centre is the mean energy of the middle 80% of its filled states, over all its element's atoms, and its marks are the means around their 10% and 90% points. Its count includes its share of the bonds, so a formally empty shell has one too.", "In our tests against measurement (in arXiv:1505.05245 and arXiv:2007.11150), r²SCAN put the d states of Zn and Cd 1.6 to 3.2 eV too high.", "Energies are from the Fermi level, and states are counted down to −12 eV, or −17 for La 5d, Zn 3d, Ga 4s and Ga 4p. A shell may have gaps between its marks, so its centre is a mean and needn't be a level. Weight in a distant band can pull a mark far out, and the centre too.", "Densities of states are of both spins, and are converged to about 5%, except beside narrow peaks and in dips. Those at the Fermi level are averaged over about 0.1 eV, so beside a steep edge they take in its tail.", "The rest of the states lies in shells that aren't named, such as most elements' outer s, or in no orbital, as between the atoms. Most metals' empty p shells aren't projected on, so their neighbours' counts and shares take in part of that weight.", "The d shell of La is wide enough to take in part of the neighbours' states, so its weight in the filled states and at the Fermi level can be too high.", "The f shell of La is empty in the free atom, so its count is mixed in from other states, and its weight in the filled states and at the Fermi level depends much on the projection.", "The remaining notes are on the crystal's structure and ground state.", "r²SCAN can give a metal moments that are too large, or that the real one lacks, and can choose the wrong order."], "structure": {"cell": {"a": 5.419, "b": 19.719, "c": 5.411}, "sites": [["La", "4c", 0, 0.0671, 0.25], ["La", "4c", 0, 0.2493, 0.25], ["La", "4c", 0, 0.4316, 0.25], ["Zn", "4c", 0, 0.6545, 0.25], ["Ga", "4c", 0, 0.8435, 0.25]], "relaxed_in": "r²SCAN", "starting_structure": "a calculated one from the Alexandria database"}, "values": {"filled_shells": {"La 5d": {"electrons_per_atom": 2.4, "centre_eV": -1.42, "lower_mark_eV": -4.6, "upper_mark_eV": -0.2}, "La 4f": {"electrons_per_atom": 0.1, "centre_eV": -0.84, "lower_mark_eV": -3.1, "upper_mark_eV": -0.1}, "Zn 3d": {"electrons_per_atom": 9.9, "centre_eV": -7.27, "lower_mark_eV": -7.3, "upper_mark_eV": -7.2}, "Ga 4s": {"electrons_per_atom": 1.2, "centre_eV": -5.93, "lower_mark_eV": -6.4, "upper_mark_eV": -4.6}, "Ga 4p": {"electrons_per_atom": 2.1, "centre_eV": -1.41, "lower_mark_eV": -2.9, "upper_mark_eV": -0.4}}, "states_at_the_fermi_level_per_eV_per_atom": 0.69, "mean_states_per_eV_per_atom_in_ranges_from_the_fermi_level": {"−1.5 to 0 eV": 0.91, "−0.3 to 0 eV": 0.9, "0 to 0.3 eV": 0.73, "0 to 1.5 eV": 1.22}, "shares_at_the_fermi_level_percent": {"La 5d": 64, "Ga 4p": 11, "La 4f": 9, "Ga 4s": 1, "the rest": 14}, "states_at_the_fermi_level_per_eV_per_atom_of_its_element": {"La 5d": 0.74, "La 4f": 0.11, "Zn 3d": 0.009, "Ga 4s": 0.039, "Ga 4p": 0.38}}, "ground_state": {"method": "r²SCAN", "program": "our DFT code", "energy_above_hull_meV_per_atom": 40, "magnetic_order": "ferromagnetic"}, "notes_on_the_results": {"notes": ["Within 1.5 eV of the Fermi level the density of states, per eV and atom and averaged over about 0.1 eV, is highest (1.95) at the upper end of that range. Within 1.5 eV of the Fermi level it is lowest (0.59) at −0.70 eV."]}, "run_times": {"this_property": ["Our DFT code, r²SCAN single point with density of states (10 atoms, 7×7×7 k-mesh, 2,028-point k-mesh for the density of states, spin-polarised): 1.9 min on 16 vCPUs (AMD EPYC)."]}}